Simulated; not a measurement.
{"formula": "FeV2Se4", "space_group": "Cm", "property": "orbital make-up of the electronic states", "method": {"name": "r²SCAN, with Löwdin's projections of the states", "program": "our DFT code", "known_error": "In our tests on 61 crystals, our DFT code and VASP agreed within 0.05 eV on a centre and 1 point on a share nine times in ten, but another choice of orbitals often changes a share by 10 to 60% of itself, and typically moves a centre by 0.1 eV, or by 0.3 for an early metal's d and 0.7 for a metal's p."}, "notes": ["Our DFT code projects the states on free atoms' orbitals, made orthogonal by Löwdin's method, and our own script averages over energy, so counts and shares are approximate.", "A shell's centre is the mean energy of the middle 80% of its filled states, over all its element's atoms, and its marks are the means around their 10% and 90% points. Its count includes its share of the bonds, so a formally empty shell has one too.", "Energies are from the valence-band top, and states are counted down to −12 eV, or −17 for V 3d and Se 4p. A shell may have gaps between its marks, so its centre is a mean and needn't be a level. Weight in a distant band can pull a mark far out, and the centre too.", "The shares of the highest filled and the lowest empty state are means over any states that are degenerate with them. Those within 0.3 eV can differ, since a flatter band nearby can outweigh that state.", "The rest of the states lies in shells that aren't named, such as most elements' outer s, or in no orbital, as between the atoms. Most metals' empty p shells aren't projected on, so their neighbours' counts and shares take in part of that weight.", "These states are calculated without spin–orbit coupling, which would split Se 4p.", "The remaining notes are on the crystal's structure and ground state.", "r²SCAN's large moments can open a gap in a chalcogenide or pnictide of Fe, Co or Ni that is really a metal, as FeSe is, though a real gap may also be over twice as wide.", "r²SCAN can choose the wrong magnetic order, or give one to a crystal that really has none."], "structure": {"cell": {"a": 13.192, "b": 3.611, "c": 6.336, "beta": 116.96}, "sites": [["Fe", "2a", 0, 0, 0], ["V", "2a", 0.2584, 0, 0.3253], ["V", "2a", 0.516, 0, 0.6212], ["Se", "2a", 0.1473, 0, 0.8687], ["Se", "2a", 0.3701, 0, 0.7665], ["Se", "2a", 0.6212, 0, 0.3417], ["Se", "2a", 0.8952, 0, 0.3003]], "relaxed_in": "r²SCAN", "starting_structure": "a calculated one from the Materials Project"}, "values": {"filled_shells": {"Fe 3d": {"electrons_per_atom": 6.3, "centre_eV": -3.75, "lower_mark_eV": -5.3, "upper_mark_eV": -0.8}, "V 3d": {"electrons_per_atom": 3.8, "centre_eV": -1.76, "lower_mark_eV": -4.8, "upper_mark_eV": -0.3}, "Se 4p": {"electrons_per_atom": 4.7, "centre_eV": -3.34, "lower_mark_eV": -5.4, "upper_mark_eV": -1.2}}, "shares_within_0.3_eV_of_the_valence_band_top_percent": {"V 3d": 63, "Se 4p": 24, "Fe 3d": 11, "the rest": 2}, "shares_within_0.3_eV_of_the_conduction_band_bottom_percent": {"V 3d": 53, "Fe 3d": 33, "Se 4p": 11, "the rest": 3}, "shares_of_the_highest_filled_state_percent": {"Se 4p": 37, "V 3d": 32, "Fe 3d": 28, "the rest": 3}, "shares_of_the_lowest_empty_state_percent": {"V 3d": 41, "Fe 3d": 38, "Se 4p": 14, "the rest": 7}}, "ground_state": {"method": "r²SCAN", "program": "our DFT code", "energy_above_hull_meV_per_atom": 25, "magnetic_order": "ferrimagnetic"}, "run_times": {"this_property": ["Our DFT code, r²SCAN single point with density of states (7 atoms, 405 k-points, 2,560-point k-mesh for the density of states, spin-polarised): 2.2 min on 16 vCPUs (AMD EPYC)."]}}